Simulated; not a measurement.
{"formula": "RbCO2N5", "space_group": "Cc", "property": "quasiparticle band gap", "method": {"name": "G₀W₀ from r²SCAN, without phonons or spin–orbit coupling, but for the values that name the coupling", "program": "dft", "known_error": "In our tests on 25 oxides such as SnO₂, CaO and LaAlO₃, G₀W₀ from r²SCAN missed 12 measured band gaps by 0.4 eV on average, either way, and lay 0.3 above 13 edges of absorption."}, "notes": ["For the gap with spin–orbit coupling, each band edge is moved as the coupling moves it in r²SCAN.", "Excitons absorb light below this gap: by some tens of meV in a covalent semiconductor, by up to several tenths of an eV in an oxide, and by 1 to 4 eV where molecular ions or separate groups, such as NO₂⁻ or VO₄³⁻, hold them.", "The DFT code gives the quasiparticle levels, and our own scripts extrapolate them in plane waves and k-points and interpolate them onto a denser mesh of k-points.", "Coordinates of k are in the reciprocal axes of the conventional cell."], "caution": "Some of these results are doubtful; see the notes after them.", "values": {"band_gap_eV": 6.45, "gap_type": "indirect, but nearly direct", "valence_top_at": "Γ", "conduction_bottom_at": "zone-boundary point k = (1, 0, 0)", "least_direct_gap_eV": 6.46, "least_direct_gap_at": "zone-boundary point k = (1, 0, 0)", "numerical_error_eV": 0.05, "quasiparticle_weight_at_valence_top": 0.78, "quasiparticle_weight_at_conduction_bottom": 0.79, "gap_between_the_same_states_in_r²SCAN_eV": 3.29, "gap_between_the_same_states_with_bare_exchange_eV": 12.0, "band_gap_with_spin_orbit_eV": 6.45, "least_direct_gap_with_spin_orbit_eV": 6.46}, "structure": {"cell": {"a": 12.038, "b": 5.159, "c": 8.805, "beta": 93.95}, "sites": [["Rb", "4a", 0, 0.0562, 0], ["C", "4a", 0.2489, 0.263, 0.7807], ["O", "4a", 0.2253, 0.0967, 0.4252], ["O", "4a", 0.3926, 0.0491, 0.9061], ["N", "4a", 0.1396, 0.4981, 0.1514], ["N", "4a", 0.1413, 0.2935, 0.7396], ["N", "4a", 0.2429, 0.4096, 0.1416], ["N", "4a", 0.2911, 0.0585, 0.8769], ["N", "4a", 0.314, 0.4417, 0.7235]], "relaxed_in": "r²SCAN", "starting_structure": "a measured one from the Crystallography Open Database"}, "ground_state": {"method": "r²SCAN", "program": "dft", "energy_above_hull_meV_per_atom": 626, "band_gap_eV": 3.25, "magnetic_order": "none"}, "notes_on_the_results": {"notes": ["Other k-points, in another valley or along a flat band, lie so near an edge in energy that whether the gap is direct is too close to tell. Taken at face value, the valence band is 0.01 eV lower at the zone-boundary point k = (1, 0, 0) than at Γ, and the conduction band is 0.01 eV higher at Γ than at the zone-boundary point k = (1, 0, 0).", "In r²SCAN the valence-band top is at the zone-boundary point k = (1, 0, 0), where G₀W₀'s band is too near its own top to tell which is higher.", "On 24 k-points, with the screening and the empty bands cut off at 100 eV, G₀W₀'s gap is an unconverged 6.51 eV. Extrapolating the mesh, from 12 and 24 points, changes that by −0.01 eV. Extrapolating the basis, by runs with harder PAW files and cutoffs of up to 260 eV on a coarser mesh, and by a remainder that is fitted to higher cutoffs in small cells, changes it by −0.05 eV. The numerical error is about ±0.05 eV, mostly from the basis.", "Spin–orbit coupling changes r²SCAN's gap by under 0.02 eV."]}, "run_times": {"this_property": ["G₀W₀@r²SCAN quasiparticle energies with their ground state, 4 runs (18 atoms): from 13 s (4 k-points, 669 bands, 100 eV screening cutoff) to 78 s (12 k-points, 669 bands, 100 eV screening cutoff) on 4 vCPUs (Intel Xeon), summing to 3.0 min.", "G₀W₀@r²SCAN quasiparticle energies with their ground state, 2 runs (18 atoms): 58 s (4 k-points, 2,647 bands, 260 eV screening cutoff) and 60 s (24 k-points, 669 bands, 100 eV screening cutoff) on 16 vCPUs (Intel Xeon).", "r²SCAN single point with band energies, 2 runs (18 atoms, 30 k-points): 12 s (bands at 2 k-points) and 13 s (bands at 5 k-points) on 4 vCPUs (Intel Xeon).", "r²SCAN+SOC single point with band energies (18 atoms, 30 k-points, with a search for the band edges over many further k-points): 21 s on 16 vCPUs (Intel Xeon).", "Together these used 51 vCPU-minutes."]}}